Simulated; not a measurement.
{"formula": "Ti4Cr2In5", "space_group": "P2/m", "property": "magnetic ground state among collinear orders", "method": {"name": "r²SCAN", "program": "dft", "known_error": "On metals of V to Ni other than oxides and halides in our tests, it told rightly whether a magnet has a net moment or is an antiferromagnet in 82 of 96, made strong magnets' net moments 14% too large on average, and gave moments to 13 of 22 that have no magnetic order. Its competing phases and elements may have used any of our builds. Put on one zero, their energies agreed within 0.13 meV per atom in nine of ten, but about one magnetic run in fifty ended in another state."}, "notes": ["The moments are spins alone, and a site's is that within a sphere whose radius is about 0.4 of its atom's shortest bond.", "A label such as Ti1 counts that element's sites, in the structure's order.", "r²SCAN puts the magnetic metals Cr, Fe and Co too low in energy beside many of their compounds, so one that has been made can seem unstable, most of all where that element is among its competing phases.", "Plain r²SCAN's moments in the antiferromagnetic metals that we tested were about right where the measured ones are large, but 1 to 2 μB too high where those are about 2 μB or less. Plain r²SCAN also gives moments, small or large, to many metals that have no magnetic order."], "caution": "Some of these results are doubtful; see the notes after them.", "structure": {"cell": {"a": 7.527, "b": 3.051, "c": 9.125, "beta": 94.19}, "sites": [["Ti", "2m", 0.2921, 0, 0.5706], ["Ti", "2m", 0.3004, 0, 0.1476], ["Cr", "2n", 0.4196, 0.5, 0.3646], ["In", "1b", 0, 0.5, 0], ["In", "2n", 0.0418, 0.5, 0.3367], ["In", "2n", 0.3551, 0.5, 0.8638]], "relaxed_in": "r²SCAN", "starting_structure": "a calculated one from the Alexandria database"}, "values": {"magnetic_order": "antiferromagnetic", "kind_of_order_is_decided_in_this_method": true, "net_moment_μB_per_formula_unit": 0.0, "site_moments_μB": {"Ti1": [0.3, -0.3], "Ti2": [0.51, -0.51], "Cr": [2.58, -2.58]}, "list_of_orders": [{"order": "spins opposed in all of the Cr–Cr pairs at 2.29 Å, none at 3.05 Å and all at 7.09 Å", "energy_meV_per_magnetic_atom": -207}, {"order": "spins opposed in all of the Cr–Cr pairs at 2.29 Å, none at 3.05 Å and none at 7.09 Å", "energy_meV_per_magnetic_atom": -188}, {"order": "spins opposed in all of the Cr–Cr pairs at 2.29 Å, all at 3.05 Å and all at 7.09 Å", "energy_meV_per_magnetic_atom": -141}, {"order": "spins opposed in all of the Cr–Cr pairs at 2.29 Å, all at 3.05 Å and none at 7.09 Å", "energy_meV_per_magnetic_atom": -133}, {"order": "the ground state's order (spins opposed in none of the Cr–Cr pairs at 2.29 Å, none at 3.05 Å and all at 7.09 Å)", "energy_meV_per_magnetic_atom": -10.4}, {"order": "parallel spins (1.8 μB on Cr)", "energy_meV_per_magnetic_atom": 0}]}, "ground_state": {"method": "r²SCAN", "program": "dft", "energy_above_hull_meV_per_atom": 111}, "notes_on_the_results": {"notes": ["By their coarse meshes of k-points, the list's energies can be several meV off.", "Spins are parallel out to 6.66 Å, and opposed in all of the Cr–Cr pairs at 6.85 Å and in none at 6.95 Å. The spins form (001) layers 2.5 to 6.6 Å apart, two up and two down.", "This is the lowest state found from 23 collinear starts. The list's distances and energies, per Cr, are from rougher runs with fewer k-points, on one structure from earlier in the search, far from the final one. With the two compared states relaxed and with the full k-points, this state lies 12.3 meV per Cr below parallel spins. The order that is lowest in the list ends 61 meV per Cr above this one. The list leaves out further states, from +37 up.", "Parallel spins gain 74 meV per Cr over the state without moments, to which they first led, when they are relaxed from the opposed order's symmetrised structure and larger moments. That shifts atoms by up to 0.26 Å, and the gain includes any tilts or other moves that come with it. The comparison of the orders is with that state."]}}